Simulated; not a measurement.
{"formula": "Pt2B", "space_group": "Pnnm", "property": "Bader charges", "method": {"name": "r²SCAN, with Bader's analysis of the density", "program": "our DFT code", "known_error": "In our tests on over 100 crystals, our DFT code's and VASP's mean charges of an element differed by 0.01 e in the median, and by about 0.3 e at most, in perchlorates, where our DFT code's match a calculation with all the electrons."}, "notes": ["A Bader charge is not an oxidation state: in a salt it's usually smaller, and in an alloy it also counts how the atoms share the space.", "Our own script averages the atoms' charges, and gives any maximum of the density on a bond between two like atoms of a non-metal or metalloid to those atoms.", "Electrons between the atoms, as in an electride, count as an atom's unless the density has a maximum there.", "The values leave out spin–orbit coupling."], "values": {"mean_charges_e": {"Pt": -0.21, "B": 0.42}, "mean_basin_volumes_Å3": {"Pt": 16.8, "B": 5.8}}, "structure": {"cell": {"a": 4.25, "b": 5.631, "c": 3.282}, "sites": [["Pt", "4g", 0.2538, 0.3355, 0], ["B", "2a", 0, 0, 0]], "relaxed_in": "r²SCAN", "starting_structure": "a calculated one from the Alexandria database"}, "ground_state": {"method": "r²SCAN", "program": "our DFT code", "energy_above_hull_meV_per_atom": 0, "magnetic_order": "none"}, "run_times": {"this_property": ["Our DFT code, r²SCAN single point with Bader charges (6 atoms, 1,134 k-points): 28 s on 4 vCPUs (AMD EPYC)."]}}